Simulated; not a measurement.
{"formula": "La2WN4", "space_group": "Fddd", "property": "refractive index and optical absorption", "method": {"name": "r²SCAN by independent particles, moved to HSE06's gap, without excitons, local fields, phonons or spin–orbit coupling", "program": "dft", "known_error": "In our tests on 54 crystals with direct gaps over 1.2 eV, it missed the refractive index measured below the gap by 3% on average, while Abbe numbers were about a quarter too high, and absorption near the edge was often only half the measured."}, "notes": ["If p, d or f levels of W form a band edge, spin–orbit coupling mixes them, which can brighten a weak or forbidden transition, though not one that parity forbids, and can shrink the spread between polarisations. r²SCAN misplaces the f levels of La, so the transitions from or to them are unreliable.", "The onsets share the error of HSE06's gap. In our tests on 150 semiconductors to which it gave 1 to 4 eV, HSE06 missed the measured gap by 0.3 eV on average, and was up to about 1 eV too narrow in ionic ones.", "The remaining notes are on the crystal's structure and ground state.", "The gap in r²SCAN is typically 20 to 30% too narrow, by our tests."], "values": {"refractive_index_at_long_wavelengths": 2.53, "electronic_permittivity": 6.42, "refractive_index_at_589_nm": 2.68, "refractive_index_at_589_nm_by_polarisation": {"along a": 2.68, "along b": 2.75, "along c": 2.62}, "birefringence_at_long_wavelengths": 0.108, "birefringence_at_589_nm": 0.125, "abbe_number": null, "onset_of_direct_absorption_at_1_per_μm_eV": 2.79, "onset_above_band_gap_eV": 0.39, "onset_of_direct_absorption_at_10_per_μm_eV": 3.53, "direct_absorption_at_589_nm_per_μm": 0, "efficiency_of_an_ideal_solar_cell_0.5_μm_thick_by_direct_absorption_percent": 6.7}, "structure": {"origin_choice": 2, "cell": {"a": 6.758, "b": 10.691, "c": 13.222}, "sites": [["La", "16f", 0.125, 0.4369, 0.125], ["W", "8a", 0.125, 0.125, 0.125], ["N", "32h", 0.0324, 0.2631, 0.4477]], "relaxed_in": "r²SCAN", "starting_structure": "a guess, made by putting other elements into another crystal's structure, and relaxing or resizing it with learned potentials"}, "ground_state": {"method": "r²SCAN", "program": "dft", "energy_above_hull_meV_per_atom": 0, "magnetic_order": "none"}, "notes_on_the_results": {"notes": ["Every transition is moved up by 0.63 eV, which makes the least direct gap 2.62 eV, as in HSE06. The band gap in HSE06 is 2.41 eV, and without phonons nothing is absorbed between the two.", "The transition across r²SCAN's least direct gap, at Γ, is weak: its Kane energy 2|p|²/m is 0.49 eV, as a mean over polarisations (1.5 along a, 0.00 along b and 0.00 along c). The first transition at that point whose mean Kane energy is 1 eV or more lies 1.33 eV higher.", "Some polarisation reaches 1 per μm at 2.64 eV, and at 3.01 eV all of them do, a spread of 0.37 eV. By axis, it is first reached at 2.64 eV along a, 3.01 eV along b and 3.00 eV along c.", "Up to 10 eV, the mean ε₂, smoothed, has peaks of 7.9 at 5.4 eV and 8.0 at 7.3 eV.", "The mean index rises by 0.1442 from 656 to 486 nm, for an Abbe number of 11.7, which doesn't count, since the crystal absorbs at or near those wavelengths.", "Sunlight (AM1.5G) offers 7.4 mA/cm² above the band gap of 2.41 eV, of which a film 500 nm thick on a mirror, with no reflection at its front, absorbs 3.5 by direct transitions. With only the radiative loss of a perfect absorber with that gap, a film's efficiency would be 6.7%."]}, "run_times": {"this_property": ["HSE06 single point with band energies (14 atoms, 45 k-points, bands at 5 k-points): 22 s on 16 vCPUs (AMD EPYC).", "r²SCAN single point with independent-particle optics, 2 runs (14 atoms, 72 k-points): 18 s (1 k-point for the optics, 80 empty bands) and 7.0 min (107 empty bands) on 4 vCPUs (AMD EPYC).", "Together these used 35 vCPU-minutes."]}}